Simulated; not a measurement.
{"formula": "ScCo4Al", "space_group": "F-43m", "property": "relaxed structure and formation energy", "method": {"name": "r²SCAN", "program": "dft", "known_error": "On magnetic metals in our tests, it missed measured formation enthalpies by 0.08 eV per atom and volumes by 2% on average. Its competing phases and elements may have used any of our builds. Put on one zero, their energies agreed within 0.13 meV per atom in nine of ten, but about one magnetic run in fifty ended in another state."}, "notes": ["A learned potential took the relaxation's first steps, and DFT finished it. No distortion of lower symmetry was looked for, except any that an order of spins or orbitals brings, so the crystal may be unstable against one.", "The hull is built from a list of measured and predicted phases of these elements, in the same method. Most of those were relaxed by a learned potential and then loosely by DFT, which in a few left the potential's cell as it was.", "In our tests the cohesive energies of 22 transition metals missed by 0.4 eV per atom on average, and a compound carries its elements' errors in proportion.", "The states at the Fermi level are averaged over about 0.1 eV.", "The formation energy is relative to hcp Sc (ferromagnetic in r²SCAN, unlike the real metal; the moments lower that metal by about 40 meV per Sc atom), ferromagnetic fcc Co (lower in r²SCAN than its usual form) and fcc Al.", "Our list of phases has no other structure of this formula, so none was compared.", "r²SCAN puts the magnetic metals Cr, Fe and Co too low in energy beside many of their compounds, so one that has been made can seem unstable, most of all where that element is among its competing phases. In our tests, the formation energies of CoSb, Co₂P, Zr₂Co, HfCo₂, FeGe, FeSi and Cr₃Si lay about 0.1 to 0.2 eV per atom above measured ones, but those of Pt's alloys with Cr or Fe (CrPt₃, FePt, FePt₃ and Fe₃Pt) lay about as far below.", "r²SCAN can give a metal moments that are too large, or that the real one lacks, and can choose the wrong order."], "values": {"formation_energy_eV_per_atom": -0.263, "energy_above_hull_meV_per_atom": 53, "cohesive_energy_eV_per_atom": 4.68, "band_gap_eV": 0.0, "states_at_fermi_level_per_eV_per_atom": 1.08, "unenhanced_sommerfeld_coefficient_mJ_per_K2_per_mol_of_atoms": 2.55, "density_g_per_cm3": 6.59, "volume_Å3_per_atom": 12.91, "magnetic_order": "ferromagnetic", "kind_of_order_is_decided_in_this_method": true, "net_moment_μB_per_formula_unit": 5.95, "dimensions_of_bonding": 3, "is_polar": false, "nearest_neighbours_Å": {"Co–Co": 2.39, "Co–Al": 2.81, "Sc–Co": 2.81}, "neighbours": {"Sc": "12 Co at 2.81 Å and 4 Al at 2.93 Å", "Co": "6 Co at 2.39 Å, 3 Al at 2.81 Å and 3 Sc at 2.81 Å [icosahedron]", "Al": "12 Co at 2.81 Å and 4 Sc at 2.93 Å"}, "lowest_mixture_of_other_formulas": [{"formula": "ScCo2", "space_group": "Fd-3m", "share_of_atoms": 0.5, "formation_energy_eV_per_atom": -0.275, "structure_is_from": "the Materials Project"}, {"formula": "CoAl", "space_group": "Pm-3m", "share_of_atoms": 0.333, "formation_energy_eV_per_atom": -0.537, "structure_is_from": "the Materials Project"}, {"formula": "Co", "share_of_atoms": 0.167}], "energy_above_that_mixture_meV_per_atom": 53}, "structure": {"cell": {"a": 6.767}, "sites": [["Sc", "4a", 0, 0, 0], ["Co", "16e", 0.625, 0.625, 0.625], ["Al", "4c", 0.25, 0.25, 0.25]], "relaxed_in": "r²SCAN", "before_relaxation": {"source": "a calculated one from the Alexandria database", "space_group": "F-43m", "cell": {"a": 6.753}, "sites": [["Sc", "4a", 0, 0, 0], ["Co", "16e", 0.6243, 0.6243, 0.6243], ["Al", "4c", 0.25, 0.25, 0.25]]}}, "run_times": {"relaxation_and_ground_state": ["The learned potential PET-OMat, first guess at the structure, which DFT may not use (6 atoms): 13 s on 4 vCPUs (AMD EPYC).", "r²SCAN single point, 10 runs: from 6 s (6 atoms, 8×8×8 k-mesh, light settings) to 32 s (12 atoms, 256 k-points, spin-polarised, light settings) on 4 vCPUs (AMD EPYC), summing to 2.7 min.", "r²SCAN single point (12 atoms, 784 k-points, spin-polarised): 16 s on 16 vCPUs (AMD EPYC).", "r²SCAN relaxation (6 atoms, 8×8×8 k-mesh, spin-polarised, 5 steps): 29 s on 4 vCPUs (Intel Xeon).", "r²SCAN relaxation, 3 runs (spin-polarised): from 8 s (6 atoms, 8×8×8 k-mesh, 2 steps) to 18 s (6 atoms, 8×8×8 k-mesh, 6 steps) on 16 vCPUs (AMD EPYC), summing to 43 s.", "r²SCAN single point (6 atoms, 8×8×8 k-mesh, spin-polarised, light settings): 15 s on 4 vCPUs (AMD EPYC).", "r²SCAN single point with band energies (6 atoms, 11×11×11 k-mesh, bands at 108 k-points, spin-polarised): 18 s on 4 vCPUs (AMD EPYC).", "Together these used 32 vCPU-minutes."]}}